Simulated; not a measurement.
{"formula": "Ru2Al", "space_group": "Cmcm", "property": "orbital make-up of the electronic states", "method": {"name": "r²SCAN, with Löwdin's projections of the states", "program": "our DFT code", "known_error": "In our tests on 61 crystals, our DFT code and VASP agreed within 0.05 eV on a centre and 1 point on a share nine times in ten, but another choice of orbitals often changes a share by 10 to 60% of itself, and typically moves a centre by 0.1 eV, or by 0.3 for an early metal's d and 0.7 for a metal's p."}, "notes": ["Our DFT code projects the states on free atoms' orbitals, made orthogonal by Löwdin's method, and our own script averages over energy, so counts and shares are approximate.", "A shell's centre is the mean energy of the middle 80% of its filled states, over all its element's atoms, and its marks are the means around their 10% and 90% points. Its count includes its share of the bonds, so a formally empty shell has one too.", "Energies are from the Fermi level, and states are counted down to −12 eV, or −17 for Al 3p. A shell may have gaps between its marks, so its centre is a mean and needn't be a level. Weight in a distant band can pull a mark far out, and the centre too.", "Densities of states are of both spins, and are converged to about 5%, except beside narrow peaks and in dips. Those at the Fermi level are averaged over about 0.1 eV, so beside a steep edge they take in its tail.", "The rest of the states lies in shells that aren't named, such as most elements' outer s, or in no orbital, as between the atoms. Most metals' empty p shells aren't projected on, so their neighbours' counts and shares take in part of that weight."], "structure": {"cell": {"a": 2.888, "b": 12.966, "c": 4.294}, "sites": [["Ru", "4c", 0, 0.0942, 0.25], ["Ru", "4c", 0, 0.7668, 0.25], ["Al", "4c", 0, 0.4297, 0.25]], "relaxed_in": "r²SCAN", "starting_structure": "a calculated one from the Alexandria database"}, "values": {"filled_shells": {"Ru 4d": {"electrons_per_atom": 7.3, "centre_eV": -3.0, "lower_mark_eV": -5.4, "upper_mark_eV": -0.8}, "Al 3p": {"electrons_per_atom": 2.1, "centre_eV": -4.17, "lower_mark_eV": -7.4, "upper_mark_eV": -1.3}}, "states_at_the_fermi_level_per_eV_per_atom": 0.73, "mean_states_per_eV_per_atom_in_ranges_from_the_fermi_level": {"−1.5 to 0 eV": 0.75, "−0.3 to 0 eV": 0.61, "0 to 0.3 eV": 0.73, "0 to 1.5 eV": 0.75}, "shares_at_the_fermi_level_percent": {"Ru 4d": 90, "Al 3p": 6, "the rest": 4}, "states_at_the_fermi_level_per_eV_per_atom_of_its_element": {"Ru 4d": 0.98, "Al 3p": 0.13}}, "ground_state": {"method": "r²SCAN", "program": "our DFT code", "energy_above_hull_meV_per_atom": 83, "magnetic_order": "none"}, "notes_on_the_results": {"notes": ["Within 1.5 eV of the Fermi level the density of states, per eV and atom and averaged over about 0.1 eV, is highest (0.99) at −1.20 eV. Within 1.5 eV of the Fermi level it is lowest (0.44) at the upper end of that range."]}, "run_times": {"this_property": ["Our DFT code, r²SCAN single point with density of states (6 atoms, 1,352 k-points, 7,935-point k-mesh for the density of states): 14 s on 16 vCPUs (AMD EPYC)."]}}